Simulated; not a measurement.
{"formula": "AlTiNbO6", "space_group": "P4_2nm", "property": "surface energy and band edges", "of": {"face": "(1 1 0)", "termination": "3 O, with Al2Ti2Nb2O6 at 1.27 Å beneath it as cut"}, "method": {"name": "r²SCAN on a slab, with HSE06 for the band edges that are marked so", "program": "dft", "known_error": "In our tests on ten faces, ionisation energies were on average 0.4 eV off in HSE06 and 0.8 in r²SCAN, and up to 1.1 and 1.7 too low (MgO), and seven faces' affinities 0.3 and 0.4 eV off on average, and up to 0.9 and 1.2; the surface energy is untested."}, "notes": ["The band edges are the crystal's own, and leave out the face's states in the gap.", "The cut breaks 3.5 Al–O (1.94 Å), 3.5 Nb–O (2.00 Å) and 3.5 Ti–O (1.97 Å) bonds per nm², for the two new faces together.", "The slab is bare and stoichiometric. A learned potential (PET-OMat) chose its cut and starting positions, from which r²SCAN relaxed it, with its middle held. A reconstruction may have been missed.", "The remaining notes are on the crystal's structure and ground state.", "The gap in r²SCAN is typically 20 to 30% too narrow, by our tests."], "caution": "Some of these results are doubtful; see the notes after them.", "values": {"surface_energy_J_per_m2": 0.93, "ionisation_energy_eV": 7.58, "electron_affinity_eV": 5.22, "ionisation_energy_hse06_eV": 8.36, "electron_affinity_hse06_eV": 4.88, "gap_at_face_eV": 2.2, "empty_surface_states_below_conduction_bottom_eV": 0.16, "tensile_surface_stress_averaged_over_directions_N_per_m": 1.0, "outer_atoms_move_out_from_slab_middle_A": {"O": {"least": -0.05, "greatest": 0.11}}}, "structure": {"cell": {"a": 4.578, "c": 8.86}, "sites": [["Al", "2a", 0, 0, 0], ["Ti", "2a", 0, 0, 0.3308], ["Nb", "2a", 0, 0, 0.666], ["O", "4c", 0.1913, 0.1913, 0.1625], ["O", "4c", 0.1953, 0.1953, 0.8384], ["O", "4c", 0.2006, 0.2006, 0.4989]], "relaxed_in": "r²SCAN", "starting_structure": "a guess, made by putting other elements into a known structure and scaling its cell", "slab": {"atoms": 108, "thickness_A": 19.4, "surface_cell": {"a": 6.47, "b": 8.86, "gamma": 90.0}}}, "ground_state": {"method": "r²SCAN", "program": "dft", "energy_above_hull_meV_per_atom": 36, "magnetic_order": "none"}, "notes_on_the_results": {"notes": ["The surface energy isn't converged with thickness: a thinner slab gives 1.06 J/m².", "Relaxed in a learned potential, the crystal itself gains a little by distorting, which may have lowered this surface energy by up to 0.06 J/m².", "The surface stress isn't converged with thickness: a thinner slab gives 0.6 N/m."]}, "run_times": {"this_property": ["The learned potential PET-OMat, first guess at the structure, which DFT may not use (18 atoms): 20 s on 4 vCPUs (AMD EPYC).", "The learned potential PET-OMat, screening and relaxations of candidate slabs, 4 runs (at most 128 atoms): from 2.0 min (1 face) to 9.2 min (13 faces) on 16 vCPUs (AMD EPYC), summing to 20 min.", "r²SCAN relaxation in a fixed cell, 4 runs (cell with vacuum): from 32 s (72 atoms, 6 k-points, 6 steps) to 83 s (108 atoms, 6 k-points, 8 steps) on 16 vCPUs (Intel Xeon), summing to 3.6 min.", "r²SCAN single point, 10 runs: from 24 s (54 atoms, 15 k-points, cell with vacuum) to 9.8 min (108 atoms, 60 k-points, cell with vacuum) on 16 vCPUs, summing to 24 min.", "r²SCAN single point, 6 runs: from 18 s (18 atoms, 96 k-points) to 63 s (72 atoms, 4 k-points, cell with vacuum) on 4 vCPUs (Intel Xeon), summing to 3.3 min.", "r²SCAN single point with band energies, 2 runs (cell with vacuum): 1.9 min (108 atoms, 12 k-points, bands at 16 k-points) and 3.7 min (90 atoms, 15 k-points, bands at 29 k-points) on 16 vCPUs (Intel Xeon).", "r²SCAN single point with band energies (18 atoms, 75 k-points, bands at 1 k-point): 14 s on 4 vCPUs (Intel Xeon).", "HSE06 single point with band energies (18 atoms, 75 k-points, bands at 1 k-point): 37 s on 16 vCPUs (Intel Xeon).", "HSE06 single point, 2 runs (cell with vacuum): 2.0 min (54 atoms, 6 k-points) and 2.2 min (72 atoms, 4 k-points) on 16 vCPUs (Intel Xeon).", "Together these used 16 vCPU-hours.", "These runs were for 4 cuts of its faces together."]}}